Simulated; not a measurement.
{"formula": "NiMnCr2O6", "space_group": "R3", "property": "band gap and magnetic moments under pressure", "method": {"name": "r²SCAN+U (U = 2.4 eV on Ni, 1.7 eV on Mn and 1 eV on Cr), from cells of slightly less and more volume with the shape and atoms relaxed, at 0 K", "program": "dft", "known_error": "In our tests of r²SCAN on nine mostly stiff crystals without moments, the gap's dE/d ln V was on average 1.0 eV from the measured one and its dE/dP 7 meV per GPa, though a soft crystal's error per GPa can be many times that, and those tests say nothing of a magnet's slopes."}, "notes": ["The remaining notes are on the crystal's structure and ground state.", "In our tests on oxides, the gap in r²SCAN with a U missed measured ones by 0.5 eV on average, and was about as often too wide as too narrow.", "r²SCAN+U can choose the wrong magnetic order, or give one to a crystal that really has none."], "values": {"gap_slope_with_pressure_meV_per_GPa": 8.6, "gap_slope_with_log_volume_eV": -1.91, "least_direct_gap_slope_with_log_volume_eV": -1.71, "log_moment_slope_with_log_volume": 0.38, "hydrostatic_bulk_modulus_GPa": 224}, "structure": {"cell": {"a": 4.967, "c": 13.511}, "sites": [["Ni", "3a", 0, 0, 0], ["Mn", "3a", 0, 0, 0.4914], ["Cr", "3a", 0, 0, 0.2943], ["Cr", "3a", 0, 0, 0.7985], ["O", "9b", 0.0098, 0.2988, 0.3969], ["O", "9b", 0.0235, 0.6753, 0.5582]], "relaxed_in": "r²SCAN+U (U = 2.4 eV on Ni, 1.7 eV on Mn and 1 eV on Cr)", "starting_structure": "a calculated one from the Alexandria database"}, "ground_state": {"method": "r²SCAN+U", "program": "dft", "energy_above_hull_meV_per_atom": 9, "band_gap_eV": 1.69, "magnetic_order": "ferrimagnetic"}, "notes_on_the_results": {"notes": ["With 2% less and more volume (steps of 0.02 in ln V), and the shape and atoms relaxed, in the same magnetic order, the pressure changes by +4.67 and −4.27 GPa, which is a bulk modulus of 224 GPa. Each 1% of volume changes a by 0.31% and c by 0.38%.", "The r²SCAN+U gap changes by +38 meV when squeezed and by −38 meV when stretched, so dE/d ln V is −1.91 eV and dE/dP is 8.6 meV per GPa.", "The least direct gap changes by +34 meV when squeezed and by −34 meV when stretched, so its dE/d ln V is −1.71 eV and its dE/dP is 7.6 meV per GPa.", "The integral of the spin density's size, which is 1.13 μB per atom, changes by −0.74% when squeezed and by +0.76% when stretched, so d ln m/d ln V is 0.38. The net moment doesn't change."]}, "run_times": {"this_property": ["r²SCAN+U relaxation in a fixed cell, 5 runs (10 atoms, 432 k-points, spin-polarised): from 17 s (1 step) to 26 s (5 steps) on 16 vCPUs (AMD EPYC), summing to 1.8 min.", "r²SCAN+U single point with band energies, 3 runs (10 atoms, 432 k-points, bands at 45 k-points, spin-polarised): 14 to 17 s each on 16 vCPUs (AMD EPYC), summing to 46 s.", "Together these used 41 vCPU-minutes."]}}